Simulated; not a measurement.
{"formula": "SrAg4Au", "space_group": "F-43m", "property": "Mössbauer parameters", "of": {"nucleus": "197Au"}, "method": {"name": "r²SCAN", "program": "dft", "known_error": "In our tests on ten salts, and no alloy, its splittings missed the measured ones by 0.4 mm/s on average, and by as much where they were small."}, "notes": ["The parameters are for atoms at rest. They are calculated with harder PAW data than usual. Velocities are for the γ ray of 77.3 keV.", "The line was fitted to shifts from −1.47 to +2.45 mm/s, so one outside that range may be further off.", "The values leave out spin–orbit coupling."], "values": {"sites": {"Au": {"isomer_shift_mm_per_s": null, "quadrupole_splitting_mm_per_s": 0}}}, "structure": {"cell": {"a": 7.91}, "sites": [["Sr", "4a", 0, 0, 0], ["Ag", "16e", 0.6244, 0.6244, 0.6244], ["Au", "4c", 0.25, 0.25, 0.25]], "relaxed_in": "r²SCAN", "starting_structure": "a calculated one from the Alexandria database"}, "ground_state": {"method": "r²SCAN", "program": "dft", "energy_above_hull_meV_per_atom": 73, "magnetic_order": "none"}, "notes_on_the_results": {"notes": ["At Au the isomer shift comes out as +2.78 mm/s.", "By Löwdin's projections, Au's d orbitals hold 9.80 electrons. These counts move charge from anions to cations, so they compare only between sites with like neighbours, and to about 0.03 electron.", "The isomer shift is against a source in Pt, from the density at the nucleus by a straight line that is fitted to the measured shifts of 12 sites. It misses those by nearly a fifth of their range, so the shift isn't given as a value."]}, "run_times": {"this_property": ["r²SCAN single point with electric field gradients, 2 runs (6 atoms, 800 eV cutoff): 37 s (12×12×12 k-mesh) and 64 s (15×15×15 k-mesh) on 4 vCPUs (AMD EPYC).", "r²SCAN single point (6 atoms, 9×9×9 k-mesh): 14 s on 4 vCPUs (AMD EPYC).", "Together these used 7.7 vCPU-minutes."]}}